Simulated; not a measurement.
{"formula": "Mn3Ta2O8", "space_group": "I4_1/a", "property": "relaxed structure and ground state", "method": {"name": "r²SCAN", "program": "VASP 6.6.1", "in_general": "The crystal is relaxed with density functional theory in VASP, a plane-wave PAW code, using r²SCAN, a meta-GGA functional, with spin. DFT starts from a learned potential's guess (PET-MAD or PET-OMat) where that lies near the starting structure, and from the starting structure too where the guess goes far. A few collinear magnetic orders are tried wherever a moment survives, and the relaxation keeps the starting symmetry unless such an order lowers it. All this is at 0 K, for perfectly ordered crystals, without zero-point energy, spin–orbit coupling, a Hubbard U or long-range dispersion forces. VASP gives the energies, forces and stresses, and our own optimiser moves the atoms and the cell, with the stress corrected for the finite cutoff."}, "structure": {"origin_choice": 2, "cell": {"a": 11.238, "c": 9.797}, "sites": [["Mn", "4a", 0, 0.25, 0.125], ["Mn", "4b", 0, 0.25, 0.625], ["Mn", "16f", 0.1132, 0.0431, 0.4086], ["Ta", "16f", 0.0751, 0.0541, 0.8699], ["O", "16f", 0.0374, 0.3964, 0.021], ["O", "16f", 0.0498, 0.377, 0.4688], ["O", "16f", 0.0658, 0.4487, 0.7543], ["O", "16f", 0.175, 0.4605, 0.2486]], "relaxed_in": "r²SCAN", "starting_structure": "a measured one from the Crystallography Open Database", "before_relaxation": {"space_group": "I4_1/a", "origin_choice": 2, "cell": {"a": 11.213, "c": 9.772}, "sites": [["Mn", "4a", 0, 0.25, 0.125], ["Mn", "4b", 0, 0.25, 0.625], ["Mn", "16f", 0.1206, 0.0479, 0.4031], ["Ta", "16f", 0.0776, 0.0562, 0.8703], ["O", "16f", 0.0371, 0.3971, 0.0187], ["O", "16f", 0.0491, 0.379, 0.4598], ["O", "16f", 0.0589, 0.4478, 0.7507], ["O", "16f", 0.1828, 0.4632, 0.2421]]}}, "values": {"volume_Å3_per_atom": 11.9, "density_g_per_cm3": 7.03, "formation_energy_eV_per_atom": -2.591, "cohesive_energy_eV_per_atom": 6.28, "band_gap_eV": 2.28, "least_direct_gap_eV": 2.29, "magnetic_order": "antiferromagnetic", "net_spin_moment_μB_per_formula_unit": 0.0, "largest_atomic_spin_moment_μB": 4.22}, "measured": ["Measured at 100 K: a = 11.213 Å and c = 9.772 Å (Rickert et al., Inorganic Chemistry, 2015; COD 4343261). The relaxed volume is 0.7% larger. In the measured cell, the relaxed fractional coordinates put every atom within 0.12 Å of its measured place."], "notes_on_the_results": {"notes": ["Relaxed Mn₃Ta₂O₈: space group I4_1/a, 52 atoms in the primitive cell, 11.90 Å³ per atom, 7.03 g/cm³", "Neighbours: Mn1 has 4 O at 1.98 Å [MnO₄ tetrahedron, angles 105 to 118°]. Mn2 has 8 O (4 at 2.17 and 4 at 2.67 Å). Mn3 has 7 O at 1.99 to 2.84 Å. Ta has 6 O at 1.93 to 2.11 Å [TaO₆ octahedron, angles 75 to 106°]. O1 has 2 Mn at 1.98 and 2.62 Å and 2 Ta at 2.02 and 2.11 Å. O2 has 1 Ta at 1.95 Å and 3 Mn (1 at 2.12, 1 at 2.17 and 1 at 2.33 Å). O3 has 1 Ta at 1.95 Å and 3 Mn (1 at 1.99, 1 at 2.04 and 1 at 2.67 Å). O4 has 2 Ta at 1.93 and 2.01 Å (150° apart) and 2 Mn at 2.55 and 2.84 Å. The shortest Mn–Mn distance is 3.26 Å, Ta–Ta 3.29 Å and Mn–Ta 3.31 Å.", "Formation energy: −2.591 eV per atom, from antiferromagnetic δ-Mn (space group Im-3m, lower in r²SCAN than its usual form), bcc Ta (space group Im-3m) and O₂ molecules.", "Magnetism: antiferromagnetic, with no net moment. Spins are opposed in all of the Mn3–Mn3 pairs at 3.26 Å and in all at 3.35 Å. The moments within atomic spheres, whose radii are about 0.4 of each atom's shortest bond and so grow with it, are Mn1 ±3.87, Mn2 ±4.22, Mn3 ±3.98, O1 ±0.05 μB. A doubled cell would be over our limit of 80 atoms, so spins that are one cell apart were parallel in every start.", "This is the lowest state found from eight collinear starts. On the structure relaxed from parallel spins, rougher runs with fewer k-points give the states these energies in meV per Mn, by the share of pairs that are opposed: this order (all of Mn3–Mn3 at 3.30 Å, all of Mn2–Mn3 at 3.41 Å and none of Mn1–Mn3 at 3.84 Å), −34; all of Mn3–Mn3 at 3.30 Å, all of Mn2–Mn3 at 3.41 Å and all of Mn1–Mn3 at 3.84 Å, −32; all of Mn3–Mn3 at 3.30 Å, none of Mn2–Mn3 at 3.41 Å and none of Mn1–Mn3 at 3.84 Å, −29; parallel, 0. With each relaxed and with the full k-points, this state lies 36 meV per Mn below parallel spins. The list leaves out further states, from −28 up.", "Band gap (r²SCAN): 2.28 eV, indirect, from the zone-boundary point k = (0.5, 0.5, 0.5) to Γ. The least direct gap is 2.29 eV, at Γ. Here k is in the reciprocal axes of the conventional cell."]}, "run_times": {"this_calculation": ["The learned potential PET-OMat, first guess at the structure, which DFT may not use (52 atoms): 11 s on 4 vCPUs (Intel Xeon).", "VASP, r²SCAN single point, 11 runs (52 atoms, spin-polarised): from 9.9 min (2×2×2 k-mesh, light settings) to 61 min (32 k-points) on 16 vCPUs, summing to 3.9 h.", "The learned potential PET-OMat, finite-difference Hessian to precondition DFT's relaxation, 2 runs (52 atoms): 14 to 20 s each on 4 vCPUs (AMD EPYC).", "VASP, r²SCAN relaxation, 2 runs (52 atoms, 2×2×2 k-mesh, spin-polarised): 63 min (3 steps) and 83 min (5 steps) on 16 vCPUs (AMD EPYC).", "VASP, r²SCAN single point with band energies (52 atoms, 32 k-points, bands at 49 k-points, spin-polarised): 2.0 h on 32 vCPUs (AMD EPYC).", "Together these used 164 vCPU-hours."]}}